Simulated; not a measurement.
{"formula": "CaMoF5", "space_group": "P2_1/c", "property": "magnetic ordering temperature, exchange couplings and magnons", "method": {"name": "r²SCAN+U (U = 2.7 eV on Mo) fit to collinear orders' energies, with a classical Monte Carlo", "program": "The DFT code and UppASD 6.0.2", "known_error": "On oxides and fluorides with a U it was mostly too low, and came within a quarter of the measured ordering temperature for 7 of 9 in our first test but only 1 of 11 in a second, where it gave 0.1 to 2 times the measured one, and it was far too high for a ferromagnetic iodide."}, "notes": ["These values belong to the calculated collinear order, which may well not be the real one, and another order would have others.", "The couplings are from the energies of collinear orders, with the relaxed crystal held. 20 runs were made, in cells of up to 56 atoms. The k-meshes have 12 to 24 points.", "The Curie–Weiss temperature is much rougher than an ordering temperature, and can have the wrong sign where couplings compete.", "A coupling's neighbours are the number of such pairs that an atom of its first site has, on average.", "With the same couplings, quantum spins S would have mean-field and Curie–Weiss temperatures (S + 1)/S times as large as these classical ones.", "With a U the couplings and magnons may still be too strong. Classical spins order too low, which can hide that in the temperature.", "The remaining notes are on the crystal's structure and ground state.", "The gap in r²SCAN+U may be too narrow, but a U on Mo or W can also open a gap in a crystal that is really a metal.", "r²SCAN+U can choose the wrong magnetic order, or give one to a crystal that really has none."], "caution": "The crystal's structure or ground state is in some doubt; see the notes after the results.", "structure": {"cell": {"a": 5.531, "b": 10.665, "c": 7.755, "beta": 109.42}, "sites": [["Ca", "4e", 0.0313, 0.0172, 0.2538], ["Mo", "4e", 0.3914, 0.2452, 0.6015], ["F", "4e", 0.0907, 0.1167, 0.5547], ["F", "4e", 0.1436, 0.1058, -0.0009], ["F", "4e", 0.3019, 0.6413, 0.3561], ["F", "4e", 0.3636, 0.1803, 0.343], ["F", "4e", 0.3776, 0.5974, 0.7959]], "relaxed_in": "r²SCAN+U (U = 2.7 eV on Mo)", "starting_structure": "a calculated one from the Alexandria database"}, "values": {"curie_temperature_K": 3.6, "mean_field_temperature_K": 8.6, "curie_weiss_temperature_K": 8.6, "model_keeps_the_order": true, "magnon_bandwidth_meV": 2.8, "spin_wave_stiffness_meV_Å2": 2.5, "exchange_stiffness_pJ_per_m": 0.03, "mean_spins_with_what_they_induce_μB": {"Mo": 3.0}, "chief_couplings": [{"pair": "Mo–Mo", "distance_Å": 3.88, "neighbours": 2, "J_meV": 0.99}, {"pair": "Mo–Mo", "distance_Å": 5.53, "neighbours": 2, "J_meV": 0.03}, {"pair": "Mo–Mo", "distance_Å": 5.6, "neighbours": 2, "J_meV": 0.03}, {"pair": "Mo–Mo", "distance_Å": 5.7, "neighbours": 1, "J_meV": 0.04}, {"pair": "Mo–Mo", "distance_Å": 5.77, "neighbours": 2, "J_meV": 0.02}, {"pair": "Mo–Mo", "distance_Å": 5.89, "neighbours": 1, "J_meV": -0.01}, {"pair": "Mo–Mo", "distance_Å": 6.64, "neighbours": 1, "J_meV": 0.02}, {"pair": "Mo–Mo", "distance_Å": 6.8, "neighbours": 1, "J_meV": 0.01}, {"pair": "Mo–Mo", "distance_Å": 7.69, "neighbours": 2, "J_meV": 0.01}, {"pair": "Mo–Mo", "distance_Å": 7.75, "neighbours": 2, "J_meV": 0.0}, {"pair": "Mo–Mo", "distance_Å": 7.82, "neighbours": 2, "J_meV": 0.0}]}, "ground_state": {"method": "r²SCAN+U", "program": "dft", "energy_above_hull_meV_per_atom": 37, "magnetic_order": "ferromagnetic", "kind_of_order_is_decided_in_this_method": false}, "notes_on_the_results": {"notes": ["They are fitted to E = −Σ J e·e over pairs of unit vectors, so a positive J favours parallel spins. There are 12 couplings, out to 7.9 Å, which take in those of longer bonds. Of the couplings, 1 is too small to tell from none, and taken as none. The fit has no separate term for one bond within that reach, at 7.74 Å, so its coupling is either missing or taken in by others. The fit misses the energies by 0.00 meV per spin, where those energies span 2.1 meV per spin.", "All of one atom's couplings add up to: Mo +2.22 meV.", "In the model this order is stable against every small turn, so no spiral, canting or other order lies lower.", "The magnons are from linear spin-wave theory without anisotropy. Their stiffness is the geometric mean of three principal values that run from 1.1 to 10 meV Å².", "The remaining notes are on the crystal's structure and ground state.", "Another structure of this formula, one from the Materials Project in space group C2/c, lies 5 meV per atom below the crystal.", "The magnetic order is undecided, since the lowest states are too close to rank with confidence.", "The gap depends on the order: in r²SCAN+U and on the same k-points, another state, with opposed spins and no net moment, has a gap that is 0.09 eV wider."]}, "run_times": {"this_property": ["r²SCAN+U single point, 20 runs (spin-polarised): from 12 s (56 atoms, 12 k-points) to 30 s (56 atoms, 16 k-points) on 16 vCPUs (AMD EPYC), summing to 6.5 min.", "UppASD, classical Heisenberg Monte Carlo temperature scan with the model's ground state and spin waves (4 spins and 36 couplings per cell, supercells of some thousands of spins): 36 s on 16 vCPUs (AMD EPYC).", "Together these used 1.9 vCPU-hours."]}}